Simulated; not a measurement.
{"formula": "MnUO4", "space_group": "Imma", "property": "phonon spectrum", "method": {"name": "harmonic phonons by finite displacements in r²SCAN+U", "program": "The DFT code for the forces and phonopy 4.13 for the interpolation, with our own scripts for the force constants and sums", "known_error": "In our tests of r²SCAN on magnetic insulators, mostly with a U, the highest optical frequency at Γ, without any longitudinal shift, was typically 1% from the measured one and at worst 35% (17 crystals), and the entropy, which lacks the spins' part, up to 22% too low (4)."}, "notes": ["The force constants are from frozen waves at 5 distinct wavevectors, on a superlattice that is at least 11 Å across.", "The LO–TO splitting is from Born charges and ε∞ found by perturbation theory with PBEsol+U, on the crystal as relaxed in PBEsol+U, with a U of 3.9 eV on Mn, so the longitudinal modes and the highest frequency are less sure than the rest.", "The optical frequencies at Γ are without the shift of the longitudinal modes.", "The sums over the modes are given whether or not the crystal survives to each temperature, and leave out anharmonicity, thermal expansion and the spins' part.", "An instability between the calculated wavevectors could be missed, as could a weak one to a uniform strain.", "The Debye temperature is that of a Debye spectrum with the same mean frequency, and can lie far from the usual one, which rests on the sound waves.", "Wavevectors q are in the reciprocal axes of the conventional cell.", "The vibrations are calculated without spin–orbit coupling, which can shift them with such heavy atoms.", "The remaining notes are on the crystal's structure and ground state.", "In our tests on oxides of divalent Mn or Ni, the gap in r²SCAN with a U was mostly too narrow, by up to 1.8 eV.", "With spin–orbit coupling a gap in r²SCAN+U is usually too narrow, so it needn't be nearer the real one than the gap without.", "r²SCAN+U can choose the wrong magnetic order, or give one to a crystal that really has none."], "caution": "Some of these results are doubtful; see the notes after them.", "values": {"has_imaginary_modes": false, "highest_frequency_cm-1": 754, "optical_frequencies_at_gamma_cm-1": [36, 104, 106, 132, 139, 161, 180, 183, 184, 219, 226, 237, 239, 247, 262, 273, 277, 286, 309, 335, 340, 380, 384, 395, 403, 471, 487, 491, 557, 573, 575, 668, 704], "highest_longitudinal_frequency_at_gamma_cm-1": 754, "frequencies_at_zone_boundary_cm-1": {"q = (1/2, 1/2, 0)": [55, 55, 97, 97, 139, 139, 169, 169, 172, 172, 182, 182, 218, 218, 231, 231, 237, 237, 290, 290, 318, 318, 342, 342, 358, 358, 375, 375, 481, 481, 529, 529, 647, 647, 710, 710], "q = (0, 0, 1)": [58, 62, 82, 94, 110, 127, 127, 160, 169, 178, 211, 214, 217, 228, 229, 245, 247, 258, 280, 283, 305, 313, 323, 334, 365, 369, 387, 462, 503, 531, 561, 563, 587, 592, 668, 705], "q = (1/2, 0, 1/2)": [63, 69, 91, 113, 120, 122, 124, 146, 173, 185, 193, 201, 207, 226, 242, 245, 248, 261, 265, 298, 313, 320, 326, 347, 356, 358, 361, 390, 463, 476, 510, 559, 656, 657, 666, 710], "q = (0, 1/2, 1/2)": [70, 72, 73, 80, 126, 143, 145, 147, 162, 167, 174, 186, 215, 232, 242, 245, 250, 261, 271, 277, 314, 314, 337, 338, 340, 349, 424, 429, 515, 534, 564, 566, 572, 576, 681, 692]}, "dispersion_cm-1": {"(ζ, 0, 0)": {"ζ = 0": [0, 0, 0, 36, 104, 106, 132, 139, 180, 183, 184, 219, 219, 226, 237, 239, 247, 262, 273, 277, 292, 309, 335, 340, 380, 384, 395, 403, 471, 487, 491, 557, 573, 668, 704, 754], "ζ = 1/2*": [44, 62, 68, 114, 116, 121, 127, 150, 181, 201, 202, 206, 217, 217, 239, 241, 251, 259, 283, 296, 304, 309, 324, 336, 343, 375, 377, 388, 465, 491, 499, 560, 633, 646, 687, 741], "ζ = 1": [58, 62, 82, 94, 110, 127, 127, 160, 169, 178, 211, 214, 217, 228, 229, 245, 247, 258, 280, 283, 305, 313, 323, 334, 365, 369, 387, 462, 503, 531, 561, 563, 587, 592, 668, 705]}, "(0, ζ, 0)": {"ζ = 0": [0, 0, 0, 36, 104, 106, 132, 139, 161, 180, 183, 184, 219, 226, 237, 239, 247, 262, 273, 277, 286, 335, 340, 355, 380, 384, 395, 467, 487, 491, 557, 573, 575, 607, 668, 704], "ζ = 1/2*": [47, 60, 61, 76, 130, 138, 144, 163, 175, 176, 184, 185, 206, 210, 227, 233, 238, 252, 271, 313, 316, 319, 328, 346, 356, 362, 395, 479, 490, 505, 568, 576, 581, 584, 678, 706], "ζ = 1": [58, 62, 82, 94, 110, 127, 127, 160, 169, 178, 211, 214, 217, 228, 229, 245, 247, 258, 280, 283, 305, 313, 323, 334, 365, 369, 387, 462, 503, 531, 561, 563, 587, 592, 668, 705]}, "(0, 0, ζ)": {"ζ = 0": [0, 0, 0, 36, 104, 106, 132, 139, 161, 180, 184, 185, 226, 228, 237, 239, 262, 273, 277, 283, 286, 309, 335, 340, 380, 384, 395, 403, 471, 491, 557, 573, 573, 575, 668, 705], "ζ = 1/2*": [24, 59, 70, 99, 120, 121, 126, 131, 168, 180, 184, 202, 203, 218, 245, 247, 253, 262, 269, 279, 296, 327, 338, 341, 351, 362, 396, 473, 479, 487, 559, 569, 579, 589, 678, 692], "ζ = 1": [58, 62, 82, 94, 110, 127, 127, 160, 169, 178, 211, 214, 217, 228, 229, 245, 247, 258, 280, 283, 305, 313, 323, 334, 365, 369, 387, 462, 503, 531, 561, 563, 587, 592, 668, 705]}}, "density_of_states": {"bin_width_cm-1": 40, "percent_of_modes": [1, 6, 6, 8, 10, 11, 10, 6, 12, 5, 1, 4, 3, 4, 2, 2, 4, 3, 0]}, "mean_frequency_cm-1": 307, "mean_frequency_by_element_cm-1": {"Mn": 183, "U": 159, "O": 376}, "debye_temperature_of_the_mean_frequency_K": 590, "widest_gap_cm-1": 0, "zero_point_energy_meV_per_atom": 57.2, "vibrational_free_energy_meV_per_atom": {"50 K": 57, "100 K": 55, "200 K": 44, "298 K": 25, "600 K": -73, "1000 K": -258}, "vibrational_entropy_J_per_K_mol_atoms": {"50 K": 1.8, "100 K": 6.0, "200 K": 15.1, "298 K": 22.6, "600 K": 38.1, "1000 K": 50.4}, "isochoric_heat_capacity_J_per_K_mol_atoms": {"50 K": 3.5, "100 K": 9.4, "200 K": 16.8, "298 K": 20.3, "600 K": 23.5, "1000 K": 24.4}, "isochoric_specific_heat_at_298_K_J_per_g_K": 0.341, "mean_on_site_force_constant_N_per_m": {"Mn": 124, "U": 610, "O": 159}, "rms_displacement_along_one_axis_at_298_K_Å": null, "rms_displacement_along_one_axis_at_0_K_Å": null, "rms_displacement_by_axis_at_298_K_Å": null}, "structure": {"cell": {"a": 6.649, "b": 7.007, "c": 6.726}, "sites": [["Mn", "4a", 0, 0, 0], ["U", "4e", 0, 0.25, 0.4823], ["O", "8h", 0, 0.0137, 0.6907], ["O", "8i", 0.2063, 0.25, 0.0188]], "relaxed_in": "r²SCAN+U (U = 1.7 eV on Mn and 1 eV on uranium)", "starting_structure": "a measured one from the Crystallography Open Database"}, "ground_state": {"method": "r²SCAN+U", "program": "dft", "energy_above_hull_meV_per_atom": 17, "magnetic_order": "ferromagnetic"}, "notes_on_the_results": {"notes": ["No mode is imaginary at the wavevectors that were calculated. Between them the interpolation dips to 11i cm⁻¹ in a few modes, which is probably its own error. Calculated directly at q = (0, 0, 1/4), where it gave 11i, the lowest mode is 20 cm⁻¹.", "The zone's boundary is listed only where a wave doubles the cell. The softest mode there has 81% of its kinetic energy on U and 11% on O, and moves the atoms mostly along c. U moves furthest.", "The spectrum has no gap wider than 6 cm⁻¹.", "The displacements are unsettled and may be far off, and the sums at 50 to 200 K are less sure than the rest, since they rest on the longest waves, which the interpolation makes too soft.", "The forces are those of its calculated ferromagnetic order at 0 K.", "The dispersion's lines are in the reciprocal axes of the conventional cell, and run from Γ up to the wave that doubles the primitive cell. A point with * is interpolated, which is least sure for the lowest branches, and can make a real mode imaginary. At ζ = 0 the longitudinal modes have their shift for that direction. Here the interpolation may well make the lowest modes too soft."]}, "run_times": {"this_property": ["r²SCAN+U single point, 56 runs (spin-polarised): from 25 s (12 atoms, 360 k-points) to 3.7 min (24 atoms, 180 k-points) on 16 vCPUs (AMD EPYC), summing to 2.3 h.", "r²SCAN+U single point, 7 runs (96 atoms, 50 k-points, spin-polarised): 20 to 24 min each on 32 vCPUs (AMD EPYC), summing to 2.5 h.", "PBEsol+U single point, 2 runs (12 atoms, spin-polarised): 11 s (4×4×4 k-mesh) and 22 s (256 k-points) on 4 vCPUs (AMD EPYC).", "PBEsol+U relaxation (12 atoms, 108 k-points, spin-polarised, 12 steps): 54 s on 16 vCPUs (AMD EPYC).", "PBEsol+U single point with band energies (12 atoms, 256 k-points, bands at 153 k-points, spin-polarised): 17 s on 16 vCPUs (AMD EPYC).", "PBEsol+U single point with band energies (12 atoms, 256 k-points, bands at 34 k-points, spin-polarised): 36 s on 4 vCPUs (AMD EPYC).", "PBEsol+U DFPT permittivity and Born charges with their ground state (12 atoms, 192 k-points, 384-point k-mesh for the field's response in a reduced basis, 640-point k-mesh for the sum of the electric susceptibility, spin-polarised): 3.8 min on 16 vCPUs (AMD EPYC).", "phonopy, phonon spectrum and thermal properties from given force constants (12 atoms): 3 s on 4 vCPUs (AMD EPYC).", "phonopy, phonon density of states from given force constants (12 atoms): 2 s on 4 vCPUs (AMD EPYC).", "phonopy, phonon dispersion from given force constants (12 atoms): 2 s on 4 vCPUs (AMD EPYC).", "Together these used 119 vCPU-hours."]}}